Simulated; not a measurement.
{"property": "binding energies and charge levels of a defect pair", "host": "zinc-blende ZnSe", "formula": "ZnSe", "space_group": "F-43m", "defect": "In on a site of Zn next to an interstitial H", "symbol": "In_Zn–H_i", "method": "The defects' values and the gaps are calculated by DFT, and not measured. The main ones are the hybrid HSE06's, with r²SCAN's beside them where those were obtained. The program is the DFT code, a plane-wave PAW code, at 420 eV, with one mean-value k-point in each supercell. In every functional the cell is held at r²SCAN's lattice, and the host's sites and the distances between them are r²SCAN's. At each charge r²SCAN relaxed many starts in the small cell (sites, bonds made or broken, spins and random moves), and the best of those in the main cell. HSE06 then relaxed the best few at the charges that might be stable, with further starts where a carrier might settle on one atom. Charged cells have Kumagai and Oba's correction (Phys. Rev. B 89, 195205), by our own code, with the static permittivity. Band edges are the perfect crystal's in the same functional, a hybrid's from a coarse mesh plus r²SCAN's change to a fine one, and they aren't shifted to the measured gap. As a check of the size, r²SCAN's lowest structures were relaxed again in the large cell. There is no spin–orbit coupling, dispersion term or vibrational energy. Each run's spin is collinear and fixed. Open shells with no net spin were tried only on dangling bonds in a covalent crystal, or where some moments had turned over by themselves. Holes on separate anions were mostly tried only with parallel spins, so their net spin is undecided.", "known_error": "Against 60 measured levels of pairs, most of them in Si and none a deep one in an oxide, this method's HSE06 missed by 0.09 eV on average and by at most 0.42, so close levels or spins may be in the wrong order, and 14 of the 60 came out metastable or at or beyond a band's edge. Against 18 measured binding energies HSE06 missed by 0.21 eV on average and by at most 0.74, nearly always binding too strongly. Other functionals' values weren't checked against measurements. Levels in wide-gap oxides and nitrides are probably less sure, since they move with the share of exact exchange. The large cell moved about 95% of r²SCAN's levels and bindings by 0.09 eV or less, though it tends to move a layered host's further. Searching 61 defects again, with three times the random moves, found a lower state in HSE06 for 5 of them, by 0.2 to 0.5 eV, and at 7 of 183 stable charges.", "definitions": "The two parts are nearest neighbours of their kinds of site, and an interstitial lies beside its partner or on an atom beside it. A binding energy is the separate parts' energy less the pair's, so it's positive where they attract. At a fixed charge the parts share it in the cheapest way that their counted states allow, which may leave a hole (h⁺) or an electron (e⁻) to the crystal. At a given Fermi level each has its own stable charge, and electrons come and go at that level. A neutral defect is the lowest of its neutral state and its charged ones with their carriers given to the crystal, at the band's edge or self-trapped. Each charge has the lowest sites, shape and spin that were found for it, so a level may join states on unlike sites. Levels are thermodynamic. Stable charges, structures and unlabelled values are HSE06's. A level at or just beyond an edge is of a localised state, and may lie inside the real gap, above all where HSE06's is too narrow. Another functional's values are for the same charges, from its own valence band, and may lie outside its own gap. They're left out where no such state was obtained in it, or its lowest isn't counted. A state isn't counted if a carrier has over 30% of its weight spread on the far half of the atoms, so shallow, hydrogen-like levels are missing, and such a donor or acceptor shows as charged across the gap. Nor is one in which the host breaks down at an extreme charge, by joining its anions with more holes than the parts bring or by further atoms leaving their sites, though most that have a milder charge's shape do count, as do most pairs with v_O at +2. Such states weren't searched in full. A state's energy is its cell's less the perfect cell's, with its electrons exchanged at the valence band's top and no reservoir for its atoms. Its nearest atoms are in Å from its middle. An atom's moment is the spin in its share of the cell, which can be a neighbour's dangling bond's. A small v is a vacancy.", "notes_with_values_in_HSE06_unless_they_name_another_method": [], "band_gap_eV": {"HSE06": 2.42, "r2SCAN": 1.87}, "binding_energies": {"at_fixed_charge": [{"reaction": "In_Zn(+1) + H_i(+1) → In_Zn–H_i(+2)", "binding_eV": {"HSE06": -0.5, "r2SCAN": -0.49, "r2SCAN_in_the_large_cell": -0.49}}, {"reaction": "In_Zn(+1) + H_i(-1) → In_Zn–H_i(0)", "binding_eV": {"HSE06": 0.81, "r2SCAN": 0.77, "r2SCAN_in_the_large_cell": 0.77}}], "by_fermi_level_in_HSE06": [{"fermi_level": "the valence band's top", "reaction": "In_Zn(+1) + H_i(+1) → In_Zn–H_i(+2)", "binding_eV": {"HSE06": -0.5}}, {"fermi_level": "mid-gap", "reaction": "In_Zn(+1) + H_i(+1) + 2 e⁻ → In_Zn–H_i(0)", "binding_eV": {"HSE06": -0.2}}, {"fermi_level": "the conduction band's bottom", "reaction": "In_Zn(+1) + H_i(-1) → In_Zn–H_i(0)", "binding_eV": {"HSE06": 0.81}}], "between_neutral_defects_in_HSE06": {"binding_eV": {"HSE06": 2.02}, "with_their_carriers_in_the_crystal": ["In_Zn(+1)"]}}, "stable_charges_in_HSE06": [2, 0], "charge_transition_levels": [{"transition": "(+2/0)", "above_valence_band_eV": {"HSE06": 1.06, "r2SCAN": 0.68, "r2SCAN_in_the_large_cell": 0.68}, "below_conduction_band_in_HSE06_eV": 1.36}], "levels_of_metastable_charges_between": [{"transition": "(+2/+1)", "above_valence_band_eV": {"HSE06": 1.57, "r2SCAN": 1.17}, "below_conduction_band_in_HSE06_eV": 0.84}, {"transition": "(+1/0)", "above_valence_band_eV": {"HSE06": 0.54, "r2SCAN": 0.18}, "below_conduction_band_in_HSE06_eV": 1.87}], "parts_alone": {"In_Zn": {"stable_charges_in_HSE06": [1], "charge_transition_levels": []}, "H_i": {"stable_charges_in_HSE06": [1, -1], "charge_transition_levels": [{"transition": "(+1/-1)", "above_valence_band_eV": {"HSE06": 1.71, "r2SCAN": 1.3, "r2SCAN_in_the_large_cell": 1.31}, "below_conduction_band_in_HSE06_eV": 0.7}], "levels_of_metastable_charges_between": [{"transition": "(+1/0)", "above_valence_band_eV": {"HSE06": 2.23, "r2SCAN": 1.77, "r2SCAN_in_the_large_cell": 1.77}, "below_conduction_band_in_HSE06_eV": 0.19}, {"transition": "(0/-1)", "above_valence_band_eV": {"HSE06": 1.2, "r2SCAN": 0.84, "r2SCAN_in_the_large_cell": 0.84}, "below_conduction_band_in_HSE06_eV": 1.22}]}}, "states": [{"method": "HSE06", "charge": 2, "stable_for_fermi_levels_eV": [0.0, 1.06], "net_spin_μB": 0, "structure": "One H lies between the sites, with 1 Se at 1.47 Å. One In lies on a 4-fold site of Zn, with 4 Se at 2.55 to 2.65 Å and 1 H at 3.18 Å. Those two atoms are 3.18 Å apart. Of the host's other atoms, these have drawn apart: Zn–Se from 2.45 to 3.63 Å.", "energy_eV": {"HSE06": -2298.702}, "of_which_Kumagai_Oba_correction_eV": 0.561, "nearest_atoms": ["H -1.09 0.43 -1.08", "In 1.09 -0.43 1.08", "Se -0.28 1.38 -0.30", "Zn -2.34 -0.79 -2.36", "Se 2.50 1.17 2.48", "Se -0.54 -1.84 2.44", "Se 2.46 -1.84 -0.55", "Se -3.34 -1.80 -0.45", "Se -0.43 -1.80 -3.36", "Zn -2.03 2.66 1.11", "Se -3.34 1.10 -3.36", "Zn 1.12 2.65 -2.04"], "next_state_found": {"method": "HSE06", "higher_by_eV": {"HSE06": 0.46}, "net_spin_μB": 0, "structure": "One H lies between the sites, with 1 Se at 1.47 Å. One In lies 0.83 Å from a 4-fold site of Zn, with 1 H at 2.25 Å and 3 Se at 2.51 to 2.52 Å. Those two atoms are 2.25 Å apart."}}, {"method": "HSE06", "charge": 1, "stable_for_fermi_levels_eV": null, "net_spin_μB": 1, "structure": "One In lies on a 4-fold site of Zn, with 4 Se at 2.62 to 2.96 Å. One H lies between the sites, with 1 Se at 1.51 Å. Those two atoms are 4.47 Å apart. Its largest moments, in μB, are 0.39 on In and 0.13 on H.", "energy_eV": {"HSE06": -2297.13}, "of_which_Kumagai_Oba_correction_eV": 0.157}, {"method": "HSE06", "charge": 0, "stable_for_fermi_levels_eV": [1.06, 2.42], "net_spin_μB": 0, "structure": "One H lies between the sites, with 1 In at 1.81 Å and 3 Zn at 2.45 Å. One In lies 0.54 Å from a 4-fold site of Zn, with 1 H at 1.81 Å and 4 Se at 2.61 to 2.82 Å. Those two atoms are 1.81 Å apart.", "energy_eV": {"HSE06": -2296.588}, "of_which_Kumagai_Oba_correction_eV": 0, "nearest_atoms": ["H 0.52 0.52 -0.52", "In -0.52 -0.52 0.52", "Zn 1.97 1.97 0.81", "Zn 1.97 -0.81 -1.97", "Zn -0.81 1.97 -1.97", "Se 0.69 -2.50 -0.69", "Se 0.69 0.69 2.50", "Se -2.50 0.69 -0.69", "Se -2.15 -2.15 2.15", "Se 3.44 0.57 -0.57", "Se 0.57 3.44 -0.57", "Se 0.57 0.57 -3.44"]}], "search": {"charges_tried": [-2, -1, 0, 1, 2, 3, 4], "r2SCAN_relaxations_in_the_small_cell": 351, "r2SCAN_relaxations_in_the_main_cell": 38, "HSE06_relaxations": 8}, "host_crystal": {"lattice": "relaxed in r²SCAN", "primitive_cell_Å": ["2.8330 -2.8330 0.0000", "-2.8330 0.0000 -2.8330", "2.8330 2.8330 0.0000"], "atoms_Å": ["Zn 0.0000 0.0000 0.0000", "Se 1.4165 -1.4165 -1.4165"], "static_permittivity_in_r2SCAN_xx_yy_zz": [9.5, 9.5, 9.5], "supercells": {"small": {"atoms": 64, "nearest_image_Å": 11.3}, "main": {"atoms": 216, "nearest_image_Å": 17.0, "matrix": [[-3, 0, 3], [-3, 0, -3], [-3, -6, -3]], "k_point": [0.23, -0.23, -0.25]}, "large": {"atoms": 440, "nearest_image_Å": 23.7}}}, "run_times": ["search of many r²SCAN relaxations, four at a time, in the small cell, 11 runs (64 to 65 atoms): 1,143 to 2,728 s each on 16 vCPUs (AMD EPYC).", "r²SCAN relaxation, in the main cell: 73 s on 32 vCPUs (AMD EPYC).", "r²SCAN relaxation, in the main cell, 37 runs: 6 to 34 s each on one H100.", "HSE06 band edges, in the primitive cell (2 atoms): 11 s on 32 vCPUs (AMD EPYC).", "r²SCAN band edges, in the primitive cell, 2 runs (2 atoms): 5 to 31 s each on 32 vCPUs (AMD EPYC).", "HSE06 relaxation, in the main cell, 9 runs: 16 to 96 s each on one H100.", "r²SCAN relaxation, in the main cell: 335 s on 16 vCPUs (AMD EPYC).", "r²SCAN relaxation, in the large cell, 3 runs: 13 to 18 s each on one H100."]}